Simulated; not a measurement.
{"formula": "KNa2PtO2", "space_group": "Pnnm", "property": "effective masses", "method": {"name": "r²SCAN without spin–orbit coupling or phonons, as the bare bands' conductivity masses, averaged over each edge's carriers at 300 K", "program": "The DFT code and BoltzTraP2 26.3.1"}, "notes": ["A carrier's mass is the harmonic mean over directions.", "The distance to the next band is the least at one k-point, among the states within 0.1 eV of the edge.", "Spin–orbit coupling on its heavy atoms can change the masses markedly.", "The moments are held in their order, which a real crystal may have lost at 300 K. Another order, even of nearly the same energy, can halve or double a heavy mass.", "Values are capped at 50 mₑ. A heavier mass is only rough, and the interpolation's noise can make it far too light.", "Coordinates of k are in the reciprocal axes of the conventional cell.", "The remaining notes are on the crystal's structure and ground state.", "The magnetic orders were compared without spin–orbit coupling, which is strong on Pt, and can change which is lowest.", "r²SCAN can choose the wrong magnetic order, or give one to a crystal that really has none."], "caution": "Some of these results are doubtful; see the notes after them.", "values": {"electron_mass_mₑ": 24, "electron_masses_by_direction_mₑ": {"along a": 19, "along b": 20, "along c": 48}, "electron_density_of_states_mass_mₑ": 20, "effective_density_of_conduction_states_at_300_K_per_cm3": 2.3e+21, "conduction_bottom_at": "near k = (0.24, 0.2, 0)", "distance_to_the_next_conduction_band_of_its_spin_eV": 1.64, "hole_mass_mₑ": 12, "hole_masses_by_direction_mₑ": {"along c": 4.5, "along a": 34, "along b": "over 50"}, "hole_density_of_states_mass_mₑ": 10, "effective_density_of_valence_states_at_300_K_per_cm3": 8.2e+20, "valence_top_at": "zone-boundary point k = (0.5, 0.5, 0)", "distance_to_the_next_valence_band_of_its_spin_eV": 0.25}, "structure": {"cell": {"a": 5.411, "b": 9.774, "c": 4.057}, "sites": [["K", "2a", 0, 0, 0], ["Na", "4g", 0.4207, 0.2212, 0], ["Pt", "2c", 0, 0.5, 0], ["O", "4g", 0.2417, 0.6466, 0]], "relaxed_in": "r²SCAN", "starting_structure": "a calculated one from the Alexandria database"}, "ground_state": {"method": "r²SCAN", "program": "dft", "energy_above_hull_meV_per_atom": 49, "magnetic_order": "antiferromagnetic", "kind_of_order_is_decided_in_this_method": false}, "notes_on_the_results": {"notes": ["Holes, whose edge lies at the zone-boundary point k = (0.5, 0.5, 0): 4.48 mₑ along c, 34.3 along a and 890 along b, with a harmonic mean of 11.8. Their density-of-states mass, with all bands and valleys, is 10.2 mₑ. At the edge's own wavevector, the next band of its spin lies 0.26 eV lower. Among the states within 0.1 eV of the edge, that vertical distance falls to about 0.25 eV.", "The gap of these bands, 0.35 eV, is well under HSE06's, 1.72, but HSE06 can overstate the gaps of such compounds, so either may be the nearer.", "The real crystal may be a metal, without these band edges.", "The remaining notes are on the crystal's structure and ground state.", "The magnetic order is undecided, since the lowest states are too close to rank with confidence.", "The gap depends on the order: in r²SCAN and on the same k-points, another state, with a net moment of 1.0 μB per formula unit, has a gap that is 0.11 eV narrower.", "Without a U, the gap in r²SCAN of a compound with moments on an open d shell can be several times too narrow."], "on_the_method": {"known_error": "We have no test on magnets or on bands as narrow as its electrons' and holes', whose masses depend strongly on the functional, and whose real carriers often hop as small polarons."}}, "run_times": {"this_property": ["r²SCAN single point with band energies, 5 runs (12 atoms, 180 k-points, spin-polarised): from 9 s (bands at 1 k-point) to 42 s (bands at 320 k-points) on 16 vCPUs, summing to 2.0 min.", "BoltzTraP2, band interpolation and Boltzmann transport (12 atoms, 6 bands, 285 irreducible k-points): 3 s on 4 vCPUs (AMD EPYC).", "Together these used 32 vCPU-minutes."]}}